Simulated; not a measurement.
{"step": "AlH(CH3)2* → Al(CH3)2* + H*", "covered_by": "Br*, 10 in the cell, or 8.6 a nm²", "face": "Al₃Sc(111)", "about": "Part of a network of reactions for the thermal atomic layer deposition of Al3Sc on itself. The slab was cut from the crystal at rev-vdW-DF2's lattice (a = 4.094 Å), and is 7.3 Å thick, with its lowest 50% of atoms held and Al and Sc outermost. In rev-vdW-DF2 it had the lowest surface energy of 9 endings of 5 low-index faces that aren't polar, each in its smallest cell, at chemical potentials midway between those of the film's equilibria with its two neighbouring solids. In rev-vdW-DF2's tests of this slab with Cl, CO and an adatom, a finer k-mesh than the energies' moved an energy of adsorption by up to 0.03 eV (2.3%), a wider cell (where the site was the same) by 0.04 eV (2.8%), and more held layers by 0.11 eV (7.6%), where the percentages are of those energies' mean size.", "method": "Plane-wave PAW DFT in our DFT code. rev-vdW-DF2 made the structures and vibrations, from starts that learned potentials proposed, and r²SCAN+rVV10, optB88-vdW and RPBE are single points on those structures. optB88-vdW is close kin to rev-vdW-DF2, so their agreement shows little. RPBE has no dispersion, so it binds large fragments too weakly, to the slab and to each other. A star marks what is adsorbed. Energies are electronic, with no zero-point energy unless they say so. PET-MAD ran with D3 dispersion. The slab is Al48Sc16, with its lowest 32 atoms held, in a cell of 1.16 nm² by 27.5 Å, with a dipole correction. Its k-mesh is 2×2 shifted for structures and 3×3 shifted for energies, which are extrapolated from a Gaussian smearing of 0.2 eV. Each energy had a search for lower electronic states. rev-vdW-DF2's also tested for a magnet, and the other methods have spin only where it found one. In a bond or a structure the slab's atoms are marked (s) and the layer's (l), and z is from the slab's highest atom under the layer alone. Atoms count as bonded within 1.22 times the sum of their covalent radii plus 0.1 Å, and hollows of different stacking aren't told apart. Wavenumbers are with the slab held still, so by the reduced mass the stretch of a bond to one of its atoms is too low, by up to about half where that atom is much the lighter. The layer is held still too, so the stretch of a heavy atom's bond to one of its light atoms can be several times too low. The layer's copies are spectators, and whatever the equation names is added to them. Every structure has that same count, which stay whole on the slab but are arranged anew, and its energy is taken against the layer alone, as its own search arranged it, which needn't be the lowest way. What is added can squeeze the spectators into the rest of a small cell, which can cost more than on a wide face at this coverage. Only a metal atom that is added, bare or in a complex, may bond to spectators, and not if one of its ligands is their like. Any other bond to one counts as another species, and so as another step. Whether such a layer would form, or last at a process's temperature, isn't tested here. Each reactant and product is at its lowest found, in a cell of its own with the whole layer. But AlH(CH3)2* was sought by landing the free molecule, so a lower form may lie behind a barrier. A path may pass through such a form, and the values still count from the given one.", "the_layer_alone_in_rev-vdW-DF2": {"copies_by_their_bonds": {"Br to 1 Al and 1 Sc": 10}}, "search": "The learned potential PET-MAD began 18 scans and 40 guesses with the bonds half made, tried tops in 64 further arrangements of the spectators, and refined the lowest. A further search put DFT's top on the clean face among the spectators. DFT tried only the lowest few paths, and a lower one may exist. Moves between sites, of the spectators too, are taken to be faster than the step.", "known_errors": ["Against 15 barriers of small molecules on Ru, Rh, Ir and NiAl, derived from measurements (three are those of functionals that match molecular beams, one of them RPBE), the mean absolute error was 0.41 eV (46% of the mean size) in rev-vdW-DF2, 0.50 (55%) in r²SCAN+rVV10, 0.35 (39%) in optB88-vdW and 0.16 (18%) in RPBE. On average rev-vdW-DF2 put the 7 from the gas 0.56 eV (77%) too low, the 5 splittings on the surface 0.29 eV (31%) too low and the 3 recombinations 0.28 eV (22%) too high. In rev-vdW-DF2, 29 differences between them of over 0.2 eV (0.87 on average) were 58% off, and 86% had the right sign. So rev-vdW-DF2 missed our pass mark (0.2 eV and 25%, with differences under 50% off and 85% right in sign). RPBE met it. Trends between faces are barely tested. No measured case had a halogen, a precursor or a large ligand, or was on Mo or a silicide.", "In all 26 whole reactions that were checked against tabulated enthalpies (of metal halides, carbonyls and RuO₄), all four methods put the way from the gaseous precursor to the film too far uphill, by a mean 1.6 to 1.9 eV a molecule (47% to 57% of the mean size). Their spread doesn't show this error, and how it's shared among the steps is unknown.", "That check is of clean faces. Among spectators only two values were checked, water's binding among O on Ru and CO's barrier to burning among O on Rh (with 0.44 of a layer, against the measured 0.5), and the mean absolute error was 0.18 eV (20% of the mean size) in rev-vdW-DF2, 0.33 (37%) in r²SCAN+rVV10, 0.18 (21%) in optB88-vdW and 0.27 (30%) in RPBE. These are too few for a pass.", "A lower arrangement may exist. A fragment that is no step's reactant has seldom had such a start.", "Of 161 random states and tops on covered faces, a search twice as long from another seed found one lower by over 0.1 eV for 29 (18%), by 1.12 eV at most, and only a higher one for 25. It found one for 1 of the 2 that had none.", "In 14 random cases with no spin in the narrower cells, VASP's r²SCAN+rVV10 gave the saddles' heights over their two ends within 0.008 eV of this program's on average (1.0% of their mean size), and 0.04 eV at worst."], "outcome": "The top is a saddle that was converged on DFT's forces, with a negative curvature along its mode. DFT relaxations from its two sides gave the structures before and after it. Those could stop at 0.05 eV/Å, so either may be a shelf and no true minimum.", "top_above_the_reactants_eV": {"covered": {"rev-vdW-DF2": 0.0, "r²SCAN+rVV10": 0.0, "optB88-vdW": 0.0, "RPBE": -0.09, "range": "0.09 eV, of values near zero (0.00 eV without RPBE)"}, "clean": {"rev-vdW-DF2": 0.0, "r²SCAN+rVV10": 0.0, "optB88-vdW": 0.01, "RPBE": 0.0}}, "top_above_the_free_molecule_eV": {"covered": {"rev-vdW-DF2": -0.81, "r²SCAN+rVV10": -0.93, "optB88-vdW": -0.88, "RPBE": 0.27, "range": "1.20 eV, 166% of their mean size (0.12 eV without RPBE)", "signs": "differ, but only by RPBE's"}, "clean": {"rev-vdW-DF2": -1.62, "r²SCAN+rVV10": -1.81, "optB88-vdW": -1.59, "RPBE": -0.89}}, "top_above_the_products_eV": {"covered": {"rev-vdW-DF2": 0.61, "r²SCAN+rVV10": 0.63, "optB88-vdW": 0.68, "RPBE": 1.05, "range": "0.44 eV, 59% of their mean size (0.07 eV without RPBE)"}, "clean": {"rev-vdW-DF2": 0.3, "r²SCAN+rVV10": 0.33, "optB88-vdW": 0.31, "RPBE": 0.31}}, "reaction_energy_eV": {"covered": {"rev-vdW-DF2": -0.61, "r²SCAN+rVV10": -0.63, "optB88-vdW": -0.68, "RPBE": -1.14, "range": "0.53 eV, 69% of their mean size (0.07 eV without RPBE)", "signs": "agree"}, "clean": {"rev-vdW-DF2": -0.3, "r²SCAN+rVV10": -0.33, "optB88-vdW": -0.31, "RPBE": -0.32}}, "rise_of_the_top_from_the_clean_face_eV": {"rev-vdW-DF2": 0.82, "r²SCAN+rVV10": 0.88, "optB88-vdW": 0.71, "RPBE": 1.16, "range": "0.45 eV, 50% of their mean size (0.17 eV without RPBE)", "signs": "agree"}, "rates": {"about": "By transition-state theory, at kT/h over the highest in free energy of the top and the two sides, with no tunnelling, diffusion or count of equivalent paths. Where two fragments meet, a constant is per site, and is to be multiplied by both coverages. The adsorbate's atoms vibrate harmonically on a rigid slab, with imaginary modes and those under 50 cm⁻¹ raised to that, which understates the entropy of what is loosely bound. They leave out the layer's own vibrations and the entropy of its arrangements.", "°C": [200, 300, 400], "forward": {"rev-vdW-DF2_zero_point_change_to_the_top_eV": -0.02, "rev-vdW-DF2_prefactor_over_the_top_at_300_°C_per_s": "2.9e+12", "log10_rate_constant_per_s": {"rev-vdW-DF2": [12.7, 12.6, 12.6], "r²SCAN+rVV10": [12.6, 12.6, 12.6], "optB88-vdW": [12.7, 12.6, 12.6], "RPBE": [13.0, 13.1, 13.1], "range": [0.4, 0.5, 0.5], "range_without_RPBE": [0.1, 0.0, 0.0]}}, "backward": {"rev-vdW-DF2_zero_point_change_to_the_top_eV": -0.04, "rev-vdW-DF2_prefactor_over_the_top_at_300_°C_per_s": "2.3e+12", "log10_rate_constant_per_s": {"rev-vdW-DF2": [6.2, 7.3, 8.1], "r²SCAN+rVV10": [6.1, 7.2, 8.0], "optB88-vdW": [5.5, 6.7, 7.6], "RPBE": [1.0, 3.2, 4.7], "range": [5.2, 4.1, 3.4], "range_without_RPBE": [0.7, 0.6, 0.5]}}, "from_the_gas": {"about": "Of an ideal gas that is trapped at every collision, and then either leaves or takes this step, on 15 sites a nm². It assumes a free way to where the path begins, which may be a ready hole in the layer, so the real chance may be orders of magnitude lower.", "collisions_per_site_and_s_at_10_Pa": [11000.0, 9600.0, 8900.0], "log10_chance_per_collision_if_the_way_in_is_free": {"rev-vdW-DF2": [0.0, 0.0, -0.2], "r²SCAN+rVV10": [0.0, 0.0, 0.0], "optB88-vdW": [0.0, 0.0, 0.0], "RPBE": [-9.4, -8.5, -7.8], "range": [9.4, 8.5, 7.8], "range_without_RPBE": [0.0, 0.0, 0.2]}}}, "in_rev-vdW-DF2": {"apart": {"AlH(CH3)2*": "H to 1 Sc; Al to a spectator's Br", "Al(CH3)2*": "it lies clear of the slab; Al to a spectator's Br (×2)", "H*": "H to 2 Al and 1 Sc"}, "along_the_path": {"before": {"eV_against_the_top_on_the_structures_mesh": -0.01, "parting_Al1–H10_Å": 1.89, "bonded": "H to 1 Al and 1 Sc; Al to a spectator's Br"}, "top": {"eV_against_the_top_on_the_structures_mesh": 0.0, "parting_Al1–H10_Å": 2.25, "bonded": "H to 1 Al and 1 Sc; Al to a spectator's Br (×2)"}, "after": {"eV_against_the_top_on_the_structures_mesh": -0.35, "parting_Al1–H10_Å": 4.06, "bonded": "H to 2 Al and 1 Sc; Al to a spectator's Br (×2)"}}, "at_the_top": {"bonds_to_the_slab_Å": {"H10–Al(s)": [1.79], "H10–Sc(s)": [2.09]}, "own_bonds_Å": {"Al1–C2": 1.96, "Al1–C6": 1.95}, "bader_charge_e": 0.01, "bader_charges_e": {"Al1": 2.19, "C2": -0.71, "C6": -0.72}, "work_function_eV": {"the_layer_alone": 4.9, "with_it": 4.72}, "wavenumbers_cm-1": "52 77 86 109 127 147 154 179 217 398 552 576 640 676 692 703 938 1118 1171 1176 1387 1391 1393 1402 2924 2932 3000 3001 3028 3048", "to_the_nearest_spectators_Å": ["Al1–Br(l) 2.44", "Al1–Br(l) 2.92", "H7–Br(l) 2.75", "H5–Br(l) 2.89"], "structure_Å": "Al1 0.00 0.00 3.17; C2 -0.33 1.81 3.85; H3 0.43 2.01 4.63; H4 -1.32 1.91 4.31; H5 -0.22 2.59 3.09; C6 -0.31 -1.66 4.16; H7 -0.24 -2.57 3.55; H8 0.46 -1.73 4.95; H9 -1.30 -1.64 4.64; H10 -0.04 -0.90 1.12; Sc(s) 1.72 -1.21 0.04; Al(s) -1.04 -1.36 -0.30; Br(l) 2.36 0.17 2.54; Br(l) -2.68 0.22 2.04; Br(l) -0.12 -4.78 1.92; Br(l) -0.14 5.21 1.88"}}, "notes": ["AlH(CH3)2* is bound differently on the clean face (Al to 2 Al and 1 Sc; C to 1 Sc; H to 1 Al and 1 Sc), so the two faces' values are of unlike states.", "Al(CH3)2* is bound differently on the clean face (Al to 2 Al and 1 Sc; C to 1 Sc), so the two faces' values are of unlike states.", "The two faces' tops are bound in unlike ways, so their difference includes a change of path.", "Where a top lies below the reactants or the products, the barrier is only the rise to the higher of those.", "In RPBE the reactant lies above the free molecule at this structure, so barriers and rates from that state mean little there."], "doubts": ["The barrier to getting through the layer from the gas has no estimate here, and may be what limits this step.", "Some of these results are doubtful; see the notes after them."], "notes_on_the_results": {"doubts": ["In rev-vdW-DF2 1 of 6 starts of AlH(CH3)2* on the clean face didn't stay as they were. The lowest of those became Al(CH3)2* + H*, 0.02 eV below the given state, which may be short-lived.", "In rev-vdW-DF2 1 of 5 starts of Al(CH3)2* didn't stay as they were. The lowest of those bonded to a spectator, or changed or pushed off one, 0.65 eV below the given state, which may be short-lived.", "On a rigid slab the saddle has no imaginary mode, so its lowest one is left out of the rates."]}, "run_times": ["a search for a fragment's layers with the learned potential PET-MAD (80 atoms): 1,519 s on 16 vCPUs (AMD EPYC).", "anneals by molecular dynamics, and relaxations with a learned potential, and not DFT (74 atoms): 79 s on one shared H100.", "relaxations with a learned potential, and not DFT (74 atoms): 1 s on one shared H100.", "rev-vdW-DF2 relaxation of a slab in our DFT code, 4 runs (74 atoms): 36 to 45 s each on 16 vCPUs (AMD EPYC).", "rev-vdW-DF2 single point on a slab in our DFT code, with a search for lower electronic states, 4 runs (74 to 84 atoms): 19 to 469 s each on 16 vCPUs (AMD EPYC).", "a search for a fragment's poses with the learned potential PET-MAD (74 atoms): 1,032 s on 16 vCPUs (AMD EPYC).", "a search for a step's saddles with the learned potential PET-MAD, 3 runs (74 to 84 atoms): 1,008 to 1,772 s each on 16 vCPUs (Intel Xeon).", "a search for a fragment's poses among spectators with the learned potential PET-MAD (84 atoms): 588 s on 16 vCPUs (Intel Xeon).", "rev-vdW-DF2 search for a saddle and its ends in our DFT code, with the learned potential PET-MAD choosing the steps (84 atoms): 477 s on 16 vCPUs (AMD EPYC).", "r²SCAN+rVV10 single point on a slab in our DFT code, with a search for lower electronic states, 2 runs (74 to 84 atoms): 129 to 222 s each on 16 vCPUs (Intel Xeon).", "optB88-vdW single point on a slab in our DFT code, with a search for lower electronic states, 2 runs (74 to 84 atoms): 32 to 66 s each on 16 vCPUs (AMD EPYC, Intel Xeon).", "RPBE single point on a slab in our DFT code, with a search for lower electronic states, 2 runs (74 to 84 atoms): 29 to 46 s each on 16 vCPUs (AMD EPYC, Intel Xeon).", "rev-vdW-DF2 force constants of an adsorbate by finite differences in our DFT code, 2 runs (84 atoms): 251 to 899 s each on 16 vCPUs (AMD EPYC, Intel Xeon)."]}